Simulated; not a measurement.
{"formula": "GdPt4In", "space_group": "F-43m", "property": "surface energy and work function", "of": {"face": "(1 1 1)", "terminations": ["In, with Pt at 0.54 Å beneath it as cut", "3 Pt, with Gd at 1.65 Å beneath it as cut"]}, "method": {"name": "r²SCAN on a slab", "program": "dft", "known_error": "In our r²SCAN tests on four faces of Fe and Ni, work functions were 0.25 to 1.0 eV too low, and Fe's mean surface energy matched measurement; other magnets' are untested."}, "notes": ["The slab was started in the crystal's magnetic order, and no other was tried at the face.", "The surface stress is rough: in our test on one face of a metal, it went from 0.8 to 1.9 N/m with the mesh and the thickness.", "The moments are sizes, for each element's outermost atoms, however deep those lie. Each is within a sphere whose radius is about 0.4 of its atom's shortest bond, so a change in that bond at the face changes the value by that alone.", "The cut breaks 24.0 Pt–In (3.15 Å), 12.0 Gd–Pt (3.15 Å), 12.0 Pt–Pt (2.68 Å) and 4.0 Gd–In (3.29 Å) bonds per nm², for the two new faces together.", "The slab's two sides differ, so its energy and stress are their means, and any pair of numbers is in the order of the terminations.", "The slab is bare and stoichiometric. A learned potential (PET-OMat, with Tb for Gd) chose its cut and starting positions, from which r²SCAN relaxed it, with its middle held. A reconstruction may have been missed, and no other thickness was tried.", "The values leave out spin–orbit coupling.", "The remaining notes are on the crystal's structure and ground state.", "r²SCAN can choose the wrong magnetic order in a metal."], "caution": "The crystal's structure or ground state is in some doubt; see the notes after the results.", "values": {"mean_surface_energy_J_per_m2": 1.42, "work_function_eV": [4.46, 5.24], "mean_tensile_surface_stress_averaged_over_directions_N_per_m": 1.4, "outer_atoms_move_out_from_slab_middle_A": [{"In": -0.15}, {"Pt": -0.14}], "moment_within_spheres_of_topmost_atoms_μB": [{"Gd": 7.09}, {"Gd": 7.02}], "their_moment_within_spheres_in_the_crystal_μB": [{"Gd": 7.04}, {"Gd": 7.04}]}, "structure": {"cell": {"a": 7.606}, "sites": [["Gd", "4a", 0, 0, 0], ["Pt", "16e", 0.6245, 0.6245, 0.6245], ["In", "4c", 0.25, 0.25, 0.25]], "relaxed_in": "r²SCAN", "starting_structure": "a calculated one from the Materials Project", "slab": {"atoms": 18, "thickness_A": 13.2, "surface_cell": {"a": 5.38, "b": 5.38, "gamma": 120.0}}}, "ground_state": {"method": "r²SCAN", "program": "dft", "energy_above_hull_meV_per_atom": 9, "magnetic_order": "ferromagnetic", "kind_of_order_is_decided_in_this_method": false}, "notes_on_the_results": {"notes": ["Another cut of this face gives 1.41 J/m², as the mean of its two sides.", "The remaining notes are on the crystal's structure and ground state.", "The magnetic order is undecided, since the lowest states are too close to rank with confidence."]}, "run_times": {"this_property": ["The learned potential PET-OMat, first guess at the structure, which DFT may not use (6 atoms): 11 s on 4 vCPUs (AMD EPYC).", "The learned potential PET-OMat, screening and relaxations of candidate slabs, 3 runs (at most 96 atoms): from 75 s (1 face) to 5.5 min (7 faces) on 16 vCPUs (AMD EPYC), summing to 8.3 min.", "r²SCAN relaxation in a fixed cell, 3 runs (spin-polarised, cell with vacuum): from 22 s (18 atoms, 49 k-points, 5 steps) to 4.2 min (48 atoms, 21 k-points, 5 steps) on 16 vCPUs (AMD EPYC), summing to 6.0 min.", "r²SCAN relaxation in a fixed cell, 3 runs (spin-polarised, cell with vacuum): from 7 s (24 atoms, 35 k-points, 5 steps) to 10 s (36 atoms, 28 k-points, 5 steps) on one H100 GPU, summing to 25 s.", "r²SCAN single point, 2 runs (spin-polarised): 1.8 min (18 atoms, 121 k-points, cell with vacuum) and 2.7 min (6 atoms, 1,815 k-points) on 4 vCPUs (Intel Xeon 6975P-C).", "r²SCAN single point, 6 runs (spin-polarised): from 1.8 min (36 atoms, 64 k-points, cell with vacuum) to 6.2 min (48 atoms, 44 k-points, cell with vacuum) on 16 vCPUs, summing to 21 min.", "r²SCAN single point, 3 runs (spin-polarised): from 7 s (6 atoms, 2,200 k-points) to 8 s (12 atoms, 1,152 k-points) on one H100 GPU, summing to 23 s.", "Together these used 9.6 vCPU-hours and 48 s of an H100.", "These runs were for 6 cuts of its faces together."]}}